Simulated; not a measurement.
{"formula": "ScMgRhPt", "space_group": "F-43m", "property": "relaxed structure and formation energy", "method": {"name": "r²SCAN", "program": "our DFT code", "known_error": "On alloys and other crystals with few anions or none in our tests, it missed measured formation enthalpies by 0.05 eV per atom and volumes by 1.5% on average. Its competing phases and elements may have used any of our builds. Put on one zero, their energies agreed within 0.13 meV per atom in nine of ten, but about one magnetic run in fifty ended in another state."}, "notes": ["A learned potential took the relaxation's first steps, and DFT finished it. No distortion of lower symmetry was looked for, except any that an order of spins or orbitals brings, so the crystal may be unstable against one.", "The values with spin–orbit coupling rest on a further run, with no atom moved. All the others leave it out. In our tests on six compounds, our DFT code and VASP differed by 0.01 eV per atom on average in the coupling's effect on the formation energy.", "The hull is built from a list of measured and predicted phases of these elements, in the same method. Most of those were relaxed by a learned potential and then loosely by DFT, which in a few left the potential's cell as it was.", "In our tests the cohesive energies of 22 transition metals missed by 0.4 eV per atom on average, and a compound carries its elements' errors in proportion.", "The states at the Fermi level are averaged over about 0.1 eV.", "The formation energy is relative to hcp Sc (ferromagnetic in r²SCAN, unlike the real metal; the moments lower that metal by about 40 meV per Sc atom), hcp Mg, fcc Rh and fcc Pt.", "Our list of phases has no other structure of this formula, so none was compared."], "values": {"formation_energy_eV_per_atom": -1.01, "energy_above_hull_meV_per_atom": 0, "cohesive_energy_eV_per_atom": 5.22, "band_gap_eV": 0.0, "states_at_fermi_level_per_eV_per_atom": 0.42, "unenhanced_sommerfeld_coefficient_mJ_per_K2_per_mol_of_atoms": 0.99, "density_g_per_cm3": 9.53, "volume_Å3_per_atom": 16.0, "magnetic_order": "none", "formation_energy_with_spin_orbit_eV_per_atom": -0.997, "band_gap_with_spin_orbit_eV": 0.0, "states_at_fermi_level_with_spin_orbit_per_eV_per_atom": 0.27, "dimensions_of_bonding": 3, "is_polar": false, "nearest_neighbours_Å": {"Mg–Rh": 2.75, "Sc–Pt": 2.75, "Sc–Rh": 2.75}, "neighbours": {"Sc": "4 Rh at 2.75 Å, 4 Pt at 2.75 Å and 6 Mg at 3.17 Å", "Mg": "4 Rh at 2.75 Å, 4 Pt at 2.75 Å and 6 Sc at 3.17 Å", "Rh": "4 Sc at 2.75 Å, 4 Mg at 2.75 Å and 6 Pt at 3.17 Å", "Pt": "4 Sc at 2.75 Å, 4 Mg at 2.75 Å and 6 Rh at 3.17 Å"}, "lowest_mixture_of_other_formulas": [{"formula": "Sc2MgRh3", "space_group": "P-3m1", "share_of_atoms": 0.5, "formation_energy_eV_per_atom": -0.94, "structure_is_by_analogy": true}, {"formula": "ScMg5Pt6", "space_group": "Cmmm", "share_of_atoms": 0.25, "formation_energy_eV_per_atom": -0.988, "structure_is_from": "Alexandria"}, {"formula": "ScMgPt2", "space_group": "P4/mmm", "share_of_atoms": 0.25, "formation_energy_eV_per_atom": -1.14, "structure_is_from": "OQMD"}], "energy_above_that_mixture_meV_per_atom": -8}, "structure": {"cell": {"a": 6.35}, "sites": [["Sc", "4a", 0, 0, 0], ["Mg", "4b", 0.5, 0.5, 0.5], ["Rh", "4c", 0.25, 0.25, 0.25], ["Pt", "4d", 0.75, 0.75, 0.75]], "relaxed_in": "r²SCAN", "before_relaxation": {"source": "a calculated one from the Open Quantum Materials Database", "space_group": "F-43m", "cell": {"a": 6.38}, "sites": [["Sc", "4a", 0, 0, 0], ["Mg", "4b", 0.5, 0.5, 0.5], ["Rh", "4c", 0.25, 0.25, 0.25], ["Pt", "4d", 0.75, 0.75, 0.75]]}}, "notes_on_the_results": {"notes": ["The relaxed crystal is itself among the listed phases, one from OQMD.", "No lower state came from starting with parallel or opposed spins. The first, coarse run had moments, which died in the relaxation."]}, "run_times": {"relaxation_and_ground_state": ["The learned potential PET-MAD, first guess at the structure, which DFT may not use (4 atoms): 10 s on 4 vCPUs (Intel Xeon).", "Our DFT code, r²SCAN single point, 7 runs: from 6 s (4 atoms, 8×8×8 k-mesh, light settings) to 22 s (8 atoms, 256 k-points, spin-polarised, light settings) on 4 vCPUs (AMD EPYC), summing to 76 s.", "Our DFT code, r²SCAN relaxation, 3 runs (4 atoms, 4 steps): from 14 s (9×9×9 k-mesh, spin-polarised) to 19 s (15×15×15 k-mesh) on 4 vCPUs (AMD EPYC), summing to 52 s.", "Our DFT code, r²SCAN single point with band energies (4 atoms, 9×9×9 k-mesh, bands at 132 k-points): 13 s on 4 vCPUs (AMD EPYC).", "Our DFT code, r²SCAN single point with density of states (4 atoms, 13×13×13 k-mesh): 15 s on 4 vCPUs (AMD EPYC).", "Our DFT code, r²SCAN+SOC single point with density of states (4 atoms, 13×13×13 k-mesh): 12 s on 16 vCPUs (AMD EPYC).", "Together these used 14 vCPU-minutes."]}}